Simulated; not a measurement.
{"material": "amorphous Si₇₃Sc₂₀La₇ oxynitride with 23% N", "family": "silicate, aluminate and oxynitride glasses", "design": {"Al": 0, "Mg": 0, "Sr": 0, "La": 7, "Y": 0, "Sc": 20, "Ta": 0, "Ti": 0, "nitrogen": 23}, "nominal_atomic_percent": {"Si": 27.31, "Sc": 7.48, "La": 2.62, "O": 48.19, "N": 14.39}, "method": "A learned potential (a NEP fitted to r²SCAN) cooled 16 melts of about 400 atoms from 4039 K at 7 K/ps in LAMMPS. Anions were kept from pairing in the melts, and any percentage of N in the name is of the anions. The densities and neighbours are the potential's, at 300 K, over the 16 that stayed amorphous. The mean coordination counts the anions around a cation, which lie within 3.2 Å of La, 2.75 Å of Sc and 2.1 Å of Si, or 0.1 Å more for nitrogen. The neighbours are counted in the same way. The rest are means over small cells, which the potential quenched faster. r²SCAN in the DFT code relaxed the atoms without spin, in a cell whose volume the potential had set, and HSE06 was run on the result. A gap lies between a cell's highest filled and lowest empty levels at Γ, so tail and defect states count. The formation energy is from the elements' crystals and O₂ and N₂ molecules, with no correction. The quench is many orders of magnitude faster than any real melt's, and the glass has no hydrogen or pores, so a deposited film may be denser or lighter. This composition may crystallise, unmix or lose nitrogen when it is really melted.", "check_against_measurements": {"summary": "This method's density was compared with 56 measurements on bulk silicate, aluminate and oxynitride glasses, of which 23 were new after the potential's last refit. It was 4% low on average and 11% low at worst, in the only glass with Ta, and a change between two glasses was off by 3.7% (root mean square). Only one glass had Ti, and every one with nitrogen also had Mg, Sr, Sc, Y or La. The number density is the same quantity over the known mean mass, so it has the same errors. No deposited film was compared, and nor was any gap, formation energy or coordination number.", "properties": {"density": {"bar": "met", "least_change_taken_as_resolved": "8%"}, "number density": {"bar": "met", "least_change_taken_as_resolved": "8%"}}}, "density_g_per_cm3": {"mean": 3.048, "standard_error": 0.01}, "atoms_per_nm3": {"mean": 75.199, "standard_error": 0.209}, "mean_coordination": {"mean": 4.521, "standard_error": 0.008}, "formation_energy_ev_per_atom": {"mean": -2.619, "standard_error": 0.014}, "r2scan_gap_ev": {"mean": 3.502, "standard_error": 0.048}, "hse06_gap_ev": {"mean": 4.761, "standard_error": 0.031}, "each_glass_density_g_per_cm3": [3.036, 2.99, 3.083, 2.995, 3.103, 3.047, 3.032, 3.022, 3.012, 3.03, 3.085, 3.114, 3.102, 3.003, 3.032, 3.079], "neighbours": {"La": {"O": {"number": 5.827, "distance_angstrom": 2.603}, "N": {"number": 1.345, "distance_angstrom": 2.692}}, "Sc": {"O": {"number": 4.415, "distance_angstrom": 2.165}, "N": {"number": 1.063, "distance_angstrom": 2.247}}, "Si": {"O": {"number": 2.718, "distance_angstrom": 1.641}, "N": {"number": 1.286, "distance_angstrom": 1.722}}}, "small_cells": {"asked": 6, "relaxed": 6, "with_hse06": 6, "whose_relaxation_ended_early": 0, "with_crystalline_order": 0}, "run_times": ["a learned potential's quench at 7 K/ps in LAMMPS, 4 melts to a run, 4 runs (398 to 401 atoms): 4,602 to 4,833 s each on 4 vCPUs (AMD EPYC).", "a learned potential's quench of 6 small cells in LAMMPS (80 atoms): 231 s on 4 vCPUs (AMD EPYC).", "r²SCAN relaxation, 6 runs (80 to 83 atoms): 32 to 89 s each on 16 vCPUs (AMD EPYC, Intel Xeon).", "r²SCAN single point, 6 runs (80 to 83 atoms): 6 to 21 s each on 16 vCPUs (AMD EPYC, Intel Xeon).", "HSE06 single point, 6 runs (80 to 83 atoms): 13 to 27 s each on 16 vCPUs (AMD EPYC, Intel Xeon)."]}